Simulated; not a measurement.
{"formula": "TiNi5Zn2", "space_group": "I4/mmm", "property": "orbital make-up of the electronic states", "method": {"name": "r²SCAN, with Löwdin's projections of the states", "program": "our DFT code", "known_error": "In our tests on 61 crystals, our DFT code and VASP agreed within 0.05 eV on a centre and 1 point on a share nine times in ten, but another choice of orbitals often changes a share by 10 to 60% of itself, and typically moves a centre by 0.1 eV, or by 0.3 for an early metal's d and 0.7 for a metal's p."}, "notes": ["Our DFT code projects the states on free atoms' orbitals, made orthogonal by Löwdin's method, and our own script averages over energy, so counts and shares are approximate.", "A shell's centre is the mean energy of the middle 80% of its filled states, over all its element's atoms, and its marks are the means around their 10% and 90% points. Its count includes its share of the bonds, so a formally empty shell has one too.", "In our tests against measurement (in arXiv:1505.05245 and arXiv:2007.11150), r²SCAN put the d states of Zn and Cd 1.6 to 3.2 eV too high.", "Energies are from the Fermi level, and states are counted down to −12 eV, or −17 for Ti 3d and Zn 3d. A shell may have gaps between its marks, so its centre is a mean and needn't be a level. Weight in a distant band can pull a mark far out, and the centre too.", "Densities of states are of both spins, and are converged to about 5%, except beside narrow peaks and in dips. Those at the Fermi level are averaged over about 0.1 eV, so beside a steep edge they take in its tail.", "The rest of the states lies in shells that aren't named, such as most elements' outer s, or in no orbital, as between the atoms. Most metals' empty p shells aren't projected on, so their neighbours' counts and shares take in part of that weight."], "values": {"filled_shells": {"Ti 3d": {"electrons_per_atom": 3.0, "centre_eV": -2.55, "lower_mark_eV": -4.3, "upper_mark_eV": -0.7}, "Ni 3d": {"electrons_per_atom": 8.9, "centre_eV": -1.86, "lower_mark_eV": -3.4, "upper_mark_eV": -0.6}, "Zn 3d": {"electrons_per_atom": 10.0, "centre_eV": -7.42, "lower_mark_eV": -7.9, "upper_mark_eV": -6.7}}, "states_at_the_fermi_level_per_eV_per_atom": 0.65, "mean_states_per_eV_per_atom_in_ranges_from_the_fermi_level": {"−1.5 to 0 eV": 1.75, "−0.3 to 0 eV": 1.1, "0 to 0.3 eV": 0.4, "0 to 1.5 eV": 0.48}, "shares_at_the_fermi_level_percent": {"Ni 3d": 69, "Ti 3d": 9, "Zn 3d": 1, "the rest": 21}, "states_at_the_fermi_level_per_eV_per_atom_of_its_element": {"Ti 3d": 0.48, "Ni 3d": 0.72, "Zn 3d": 0.016}}, "structure": {"cell": {"a": 3.656, "c": 13.772}, "sites": [["Ti", "2a", 0, 0, 0], ["Ni", "2b", 0, 0, 0.5], ["Ni", "8g", 0, 0.5, 0.1255], ["Zn", "4e", 0, 0, 0.2519]], "relaxed_in": "r²SCAN", "starting_structure": "a calculated one from the Alexandria database"}, "ground_state": {"method": "r²SCAN", "program": "our DFT code", "energy_above_hull_meV_per_atom": 32, "magnetic_order": "none"}, "notes_on_the_results": {"notes": ["Within 1.5 eV of the Fermi level the density of states, per eV and atom and averaged over about 0.1 eV, is highest (3.14) at −1.45 eV. It stays above half of that from −2.03 to −0.78 eV, which reaches beyond those 1.5 eV. Within 1.5 eV of the Fermi level it is lowest (0.18) at +0.80 eV."]}, "run_times": {"this_property": ["Our DFT code, r²SCAN single point with density of states (8 atoms, 10×10×10 k-mesh, 19×19×19 k-mesh for the density of states): 23 s on 16 vCPUs (AMD EPYC)."]}}